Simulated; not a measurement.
{"formula": "Sr2AsN2", "space_group": "C2/m", "property": "relaxed structure and formation energy", "method": {"name": "r²SCAN", "program": "dft", "known_error": "On compounds other than oxides and halides in our tests, it missed measured formation enthalpies by 0.06 eV per atom and volumes by 1.6% on average. Its competing phases and elements may have used any of our builds. Put on one zero, their energies agreed within 0.13 meV per atom in nine of ten, but about one magnetic run in fifty ended in another state."}, "notes": ["A learned potential took the relaxation's first steps, and DFT finished it. No distortion of lower symmetry was looked for, except any that an order of spins or orbitals brings, so the crystal may be unstable against one.", "The hull is built from a list of measured and predicted phases of these elements, in the same method. Most of those were relaxed by a learned potential and then loosely by DFT, which in a few left the potential's cell as it was.", "The formation energy is relative to fcc Sr (ferromagnetic in r²SCAN, unlike the real metal; the moments lower that metal by about 8 meV per Sr atom), black As (not its usual form) and N₂ molecules.", "Our list of phases has no other structure of this formula, so none was compared.", "Its gap is called direct or indirect in the zone of the magnetic cell, which is twice as large as the crystal's primitive cell and folds its bands.", "r²SCAN can choose the wrong magnetic order, or give one to a crystal that really has none."], "caution": "Some of these results are doubtful; see the notes after them.", "values": {"formation_energy_eV_per_atom": -0.825, "energy_above_hull_meV_per_atom": 84, "cohesive_energy_eV_per_atom": 4.03, "band_gap_eV": 0.08, "gap_is_direct": false, "least_direct_gap_eV": 0.42, "density_g_per_cm3": 3.98, "volume_Å3_per_atom": 23.19, "magnetic_order": "antiferromagnetic", "kind_of_order_is_decided_in_this_method": true, "net_moment_μB_per_formula_unit": 0.0, "dimensions_of_bonding": 3, "is_polar": false, "nearest_neighbours_Å": {"N–N": 1.18, "Sr–N": 2.66, "Sr–As": 3.07}, "neighbours": {"Sr": "5 N (1 at 2.66, 2 at 2.92 and 2 at 3.25 Å) and 3 As (2 at 3.07 and 1 at 3.12 Å) [1 more N at 3.80 Å]", "As": "6 Sr (4 at 3.07 and 2 at 3.12 Å)", "N": "1 N at 1.18 Å and 5 Sr (1 at 2.66, 2 at 2.92 and 2 at 3.25 Å)"}, "lowest_mixture_of_other_formulas": [{"formula": "SrN2", "space_group": "I4/mmm", "share_of_atoms": 0.6, "formation_energy_eV_per_atom": -0.654, "structure_is_from": "the Materials Project"}, {"formula": "SrAs", "space_group": "P-62m", "share_of_atoms": 0.4, "formation_energy_eV_per_atom": -1.291, "structure_is_from": "the Materials Project"}], "energy_above_that_mixture_meV_per_atom": 84}, "structure": {"cell": {"a": 8.096, "b": 4.513, "c": 6.971, "beta": 114.45}, "sites": [["Sr", "4i", 0.2434, 0, 0.7512], ["As", "2a", 0, 0, 0], ["N", "4i", 0.4361, 0, 0.5208]], "relaxed_in": "r²SCAN", "before_relaxation": {"source": "a calculated one from the Alexandria database", "space_group": "C2/m", "cell": {"a": 8.059, "b": 4.473, "c": 7.097, "beta": 113.2}, "sites": [["Sr", "4i", 0.2461, 0, 0.7546], ["As", "2a", 0, 0, 0], ["N", "4i", 0.4443, 0, 0.5359]]}}, "notes_on_the_results": {"notes": ["Through its 3 As and 5 N, Sr shares faces with 3 Sr, edges with 11 Sr, and corners with 3 Sr.", "In r²SCAN, a gap as narrow as this crystal's is often half the real one, or less."]}, "run_times": {"relaxation_and_ground_state": ["The learned potential PET-MAD, first guess at the structure, which DFT may not use (5 atoms): 14 s on 4 vCPUs (AMD EPYC).", "r²SCAN single point, 8 runs (5 atoms): from 8 s (300 k-points, light settings) to 19 s (847 k-points) on 4 vCPUs (AMD EPYC), summing to 1.8 min.", "r²SCAN single point, 8 runs (spin-polarised): from 7 s to 16 s (both of those: 10 atoms, 192 k-points, light settings) on 16 vCPUs, summing to 87 s.", "r²SCAN relaxation, 3 runs: from 10 s (5 atoms, 405 k-points, 6 steps) to 33 s (10 atoms, 392 k-points, spin-polarised, 6 steps) on 16 vCPUs (AMD EPYC), summing to 60 s.", "r²SCAN single point with band energies, 2 runs (10 atoms, 392 k-points, spin-polarised): 17 s (bands at 34 k-points) and 28 s (bands at 165 k-points) on 16 vCPUs (AMD EPYC).", "Together these used 59 vCPU-minutes."]}}